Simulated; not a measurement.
{"formula": "Y3Mg9Ag2", "space_group": "Immm", "property": "plasma frequency and Fermi velocity", "method": {"name": "r²SCAN", "program": "The DFT code and BoltzTraP2 26.3.1", "known_error": "In our tests on 28 metals, its plasma frequencies missed the measured ones by 13% in the median and were mostly too high, most of all in the magnets Fe and FeSn, at 1.7 and 2.6 times the measured."}, "notes": ["BoltzTraP2 interpolated the bands from 13225 irreducible k-points. The sums over the Fermi surface are at 300 K, without spin–orbit coupling. The plasma frequency is Drude's, unscreened. All electrons are taken to have one mean free path λ, which isn't calculated. Correlations that make electrons heavier are left out."], "values": {"plasma_frequency_eV": 3.38, "rms_fermi_velocity_1e5_m_per_s": 4.04, "resistivity_times_mean_free_path_1e-16_ohm_m2": 19.7, "lowest_plasma_frequency_eV": 3.17, "highest_plasma_frequency_eV": 3.74, "resistivity_times_mean_free_path_along_best_axis_1e-16_ohm_m2": 18.7, "resistivity_times_mean_free_path_along_worst_axis_1e-16_ohm_m2": 20.7}, "structure": {"cell": {"a": 4.903, "b": 11.078, "c": 12.292}, "sites": [["Y", "2a", 0, 0, 0], ["Y", "4i", 0, 0, 0.2913], ["Mg", "2d", 0.5, 0, 0.5], ["Mg", "8l", 0, 0.2749, 0.1351], ["Mg", "8l", 0, 0.3675, 0.3665], ["Ag", "4h", 0, 0.1569, 0.5]], "relaxed_in": "r²SCAN", "starting_structure": "a calculated one from the Alexandria database"}, "ground_state": {"method": "r²SCAN", "program": "dft", "energy_above_hull_meV_per_atom": 65, "magnetic_order": "none"}, "notes_on_the_results": {"notes": ["The plasma frequency is 3.74 eV along c, 3.21 along b and 3.17 along a, with a root mean square of 3.38. On their own k-mesh, these sums have 0.64 states per eV and atom at the Fermi level.", "The resistivity times λ is 18.7 × 10⁻¹⁶ Ω m² along c, 19.9 along b and 20.7 along a, with a harmonic mean of 19.7."]}, "run_times": {"this_property": ["r²SCAN single point with band energies, 27 runs (14 atoms, 144 k-points): from 6 s (bands at 54 k-points) to 66 s (bands at 1,323 k-points) on 16 vCPUs, summing to 18 min.", "BoltzTraP2, band interpolation and Boltzmann transport, 5 runs (14 atoms): from 3 s (9 bands, 54 irreducible k-points) to 24 s (10 bands, 2,106 irreducible k-points) on 4 vCPUs (Intel Xeon), summing to 40 s.", "BoltzTraP2, band interpolation and Boltzmann transport, 2 runs (14 atoms, 10 bands): 2.5 min (6,422 irreducible k-points) and 11 min (13,225 irreducible k-points) on 32 vCPUs (AMD EPYC).", "Together these used 12 vCPU-hours."]}}